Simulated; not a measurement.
{"material": "amorphous Zn₅₆Ge₃₀Sn₁₄ oxide", "nominal_atomic_percent": {"Ge": 12.3, "O": 59.02, "Sn": 5.74, "Zn": 22.95}, "how_its_cells_were_made": "The learned potential PET-MAD-S 1.6 cooled 6 melts of about 100 atoms (starting temperature 3100 to 3600 K) at 69 to 80 K/ps, with its pressure corrected to DFT's, to 45% of their starting temperature, and then to 300 K in a few ps. VASP, in r²SCAN+rVV10 without spin, then relaxed each glass's atoms and volume at 0 K. Springs kept the hot anions from pairing. So fast a quench leaves more disorder than a real glass has, and the composition may really crystallise or unmix.", "cell": "Number 2 of 6. One cell's values scatter about the glass's.", "atoms_in_the_cell": {"Ge": 12, "O": 59, "Sn": 6, "Zn": 23}, "structure": {"method": "A learned potential's quench, last relaxed in r²SCAN+rVV10 by our DFT code.", "cubic_cell_side_angstrom": 10.776, "positions_angstrom": {"Ge": [[2.17, 9.05, 4.6], [6.7, 0.3, 3.27], [8.79, 1.21, 9.16], [2.36, 0.71, 7.63], [9.25, 6.08, 0.07], [4.98, 2.48, 10.7], [10.47, 9.66, 8.02], [9.83, 2.17, 3.75], [1.72, 2.9, 0.84], [3.08, 4.38, 3.28], [7.21, 9.44, 8.02], [10.09, 7.37, 5.01]], "O": [[0.79, 10.71, 7.19], [9.88, 10.58, 9.5], [6.56, 9.65, 9.69], [8.92, 9.39, 7.22], [3.62, 2.78, 3.77], [5.01, 2.49, 8.94], [0.62, 4.57, 7.28], [7.55, 0.6, 8.01], [3.37, 10.44, 8.53], [7.62, 10.48, 4.65], [1.9, 4.2, 2.01], [2.09, 10.56, 3.66], [4.96, 0.83, 0.48], [5.97, 3.44, 0.92], [3.44, 9.3, 5.73], [9.37, 2.46, 8.18], [0.35, 3.07, 10.63], [5.9, 4.21, 5.23], [4.34, 8.07, 9.18], [2.47, 7.82, 3.37], [9.98, 6.93, 6.76], [7.31, 5.2, 3.12], [7.12, 1.92, 2.8], [3.13, 1.23, 6.13], [5.73, 7.84, 3.64], [5.41, 6.82, 0.69], [0.29, 8.31, 9.01], [0.57, 2.61, 4.52], [8.89, 8.14, 4.02], [4.41, 5.55, 2.99], [5.93, 1.65, 6.15], [1.93, 2.22, 8.45], [2.09, 1.31, 1.49], [4.71, 5.11, 9.24], [8.69, 2.48, 5.06], [10.35, 5.78, 4.36], [9.73, 5.82, 9.12], [3.3, 3.2, 10.72], [4.02, 9.37, 1.27], [7.35, 10.01, 2.01], [10.43, 6.11, 1.36], [3.74, 4.14, 6.86], [2.19, 5.08, 4.59], [0.57, 8.61, 5.18], [7.16, 4.54, 7.82], [7.55, 6.7, 5.7], [5.01, 0.15, 3.7], [10.0, 0.59, 3.04], [6.05, 9.36, 6.7], [8.53, 7.69, 0.14], [7.98, 1.53, 10.65], [8.08, 4.87, 0.42], [2.26, 7.18, 7.18], [0.05, 9.1, 1.63], [7.27, 7.59, 8.42], [4.83, 6.65, 6.14], [9.48, 3.34, 2.49], [2.74, 6.9, 1.02], [2.06, 5.42, 9.42]], "Sn": [[4.23, 7.66, 2.28], [3.23, 3.75, 8.7], [6.0, 6.04, 4.51], [8.26, 6.14, 7.5], [3.68, 6.52, 10.14], [0.74, 6.4, 8.14]], "Zn": [[0.84, 0.0, 2.11], [3.77, 0.31, 2.19], [0.54, 4.35, 5.38], [2.16, 1.56, 4.46], [4.5, 2.85, 5.55], [4.04, 8.28, 7.27], [6.82, 0.07, 0.39], [6.63, 7.78, 10.31], [1.06, 7.37, 1.88], [7.14, 3.33, 4.1], [5.42, 5.29, 7.38], [4.2, 9.85, 10.14], [6.34, 5.26, 1.38], [7.15, 8.62, 5.07], [9.3, 5.26, 2.82], [3.05, 5.88, 6.03], [6.5, 2.7, 7.69], [7.84, 1.04, 6.04], [0.19, 3.31, 8.72], [8.03, 2.96, 1.19], [10.0, 8.93, 10.71], [4.83, 10.77, 5.75], [9.15, 9.6, 2.83]]}}, "density": {"method": "The volume that VASP's r²SCAN+rVV10 gave after the learned potential's quench.", "known_error": "It was 4% from the measured density (root mean square) in 45 oxide glasses and dense films.", "g_per_cm3": 5.35}, "thermal_conductivity": {"method": "Calculated by the harmonic theory of Allen and Feldman, in r²SCAN+rVV10 without spin, by our plane-wave PAW DFT code. That relaxed the cell's atoms again at its volume, to 0.003 eV/Å, and found its force constants by perturbation theory, at 500 eV and Γ. They were interpolated to 4×4×4 wavevectors, with the long-ranged forces of the Born charges. A mode's diffusivity sums its couplings to the others by the heat flux, and we gave that sum's delta function a Gaussian's standard deviation of 0.99 meV, which is four spacings of the lower half of the modes. The modes have Bose–Einstein statistics, and the structure is frozen at every temperature. Anharmonicity, the long free paths of sound waves, any electrons' heat and a film's interfaces are left out.", "known_error": "It usually reads low, and it failed its check on films. For about 55 bulk oxide glasses at room temperature, it gave a median 0.8 of the measured value, and 0.65 to 1.1 for eight in ten. About a quarter of those were measured as diffusivities, which we multiplied by our own heat capacities. For 19 oxide and nitride films the median was 0.8 too, but that range was 0.5 to 1.6, and it predicted the changes between one laboratory's films no better than assuming none. In–Zn and In–Ga–Zn oxides read 0.45 to 0.75, and no oxide of Hf or Zr could be checked. Other temperatures are nearly unchecked, and the cold values can be much lower still, as Si₃N₄'s was at 100 K.", "at_300_k_w_per_m_k": 0.71, "along_x_y_and_z_at_300_k_w_per_m_k": [0.667, 0.747, 0.715], "by_temperature_w_per_m_k": {"100 K": 0.431, "150 K": 0.55, "200 K": 0.624, "250 K": 0.675, "300 K": 0.71, "400 K": 0.753, "500 K": 0.777, "600 K": 0.792}}, "dielectric_response": {"method": "Perturbation theory in r²SCAN+rVV10 by our DFT code, on a shifted 2×2×2 mesh, with the ions' part from the harmonic modes at Γ. One soft mode can dominate that part in a cell.", "known_error": "These weren't themselves checked against measurements. In 356 oxide cells both constants were a median 2% above those of a method in VASP, whose static constant erred by about 25% against measured oxides. That one was 1.6 to 1.8 times too high for five of nine films with much La or Zr, and only 0.4 to 0.6 of the four highest measured constants, those of Nb₂O₅, SrTa₂O₆, LaLuO₃ and a bismuth borate.", "electronic_dielectric_constant": 3.74, "static_dielectric_constant": 12.1, "mean_born_charges_e": {"Ge": 3.36, "O": -1.93, "Sn": 3.86, "Zn": 2.19}}, "run_times": ["r²SCAN+rVV10 relaxation, perturbation theory with a field and Allen–Feldman sums in our DFT code (100 atoms): 625 s on 16 vCPUs (AMD EPYC)."]}